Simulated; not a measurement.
{"property": "XPS core-level shifts at a defect", "host": "silicon", "formula": "Si", "space_group": "Fd-3m", "defect": "N on a site of Si", "symbol": "N_Si(+1)", "charge": 1, "series": ["Core-level shifts of N in silicon", "Core-level shifts of the host's atoms around a guest on a site of Si in silicon"], "method": "Every value is calculated by DFT, and not measured, in the plane-wave PAW program VASP 6.6.1. The cell has 216 sites, on a lattice from r²SCAN in our DFT code, with one mean-value k-point, a cutoff of 410 eV and the PAW files N and Si_GW. The start is the lowest state of this charge in an earlier search of many sites, shapes and spins, in r²SCAN and HSE06. Its relaxation is in the meta-GGA r²SCAN, as a closed shell. That state's bonds, charges and core levels are used to choose at most three atoms, within 5.5 Å of the defect. On that structure, r²SCAN, the screened hybrid HSE06 and the GGA PBEsol give each one's binding energy as the difference of two total energies (ΔSCF), without and with a whole core hole. Its electron leaves the cell, the valence electrons relax, and the atoms and the other core electrons are held. The hole has no spin, and there is no spin–orbit coupling. Such an energy holds a constant of the PAW file, so only its shift is given, from a reference in the same supercell. Our own code aligns each cell with the perfect one by its far atoms' core levels, and takes out the potential of a charged defect's images, as Kumagai and Oba's point charges (Phys. Rev. B 89, 195205) in the crystal's calculated static permittivity. The warm-ups start from neutral atoms' density, which in a charged cell draws a harmless warning from VASP's mixer (BRMIX).", "definitions": "A positive shift is to a higher binding energy. It's that between two peaks of one sample, with one Fermi level, in the limit of few defects. A defect that moves the Fermi level also moves all the peaks together, which isn't counted. A charged defect's own potential is counted, with no screening by free carriers or by a nearby defect of the other sign. The initial-state part is from the Kohn–Sham core level in the ground state, and the screening part is the rest, which is negative where the electrons screen the hole better than at the reference. The final state is the one that an SCF with a closed shell reached, and there are no satellites, widths or intensities. Few atoms lie beside a dilute defect, so a shift doesn't show that its peak could be seen. A small v is a vacancy.", "lab_check": "This method missed its lab check, whose mark was a mean miss of 25%. On 36 shifts of a host's atom with one or two known bonds changed, r²SCAN's mean miss was 0.63 eV, or 56% of the measured shifts' mean size (59% in HSE06 and 52% in PBEsol). Of the 34 that were measured at 0.3 eV or more, it gave 33 the right sign and 1 almost no shift, but it gave the smaller shift of Si–H in silicon the wrong sign. All are lines of O, C, Si, Ge or As, so no metal's line was checked, and none was measured at a lone defect in a bulk crystal. They are of the same bond at a surface, at an interface or in a film, where its strain, screening and charge differ. Our shift was too large in 13 of the 14 where our defect was charged (mostly O–H), and too small in 15 of the 22 where it was neutral. On 6 shifts between two forms of a guest, mostly in heavily doped or implanted samples, r²SCAN's mean miss was 2.55 eV (89%), with every sign right. Most of that miss is from two shifts in SiO₂ between forms of opposite charge, which it made about 2.5 times too large.", "known_error": "In our tests in r²SCAN, a cell about twice as large moved 35 shifts at 16 charged defects by a mean 0.02 eV (1.5% of their mean size) and at most 0.08, and 12 shifts at 6 neutral ones by a mean 0.04 eV (6%) and at most 0.15, at a deep defect in silicon. A cutoff of 600 eV with harder PAW files for the light elements moved 20 shifts by a mean 0.01 eV (0.7%). Like atoms' core levels in the perfect cells differ by up to 0.04 eV, and mostly by under 0.01, so a shift of under 0.1 eV means little. Searching 61 defects again, with three times the random moves, found a lower state at 7 of their 183 stable charges (4%).", "notes": ["With one k-point, atoms that should be alike beside a deep defect in silicon can differ in their places and shifts, and the most shifted of them is the one given. ", "In our tests on a few gas molecules, the frozen core of this PAW file for Si made Si 2p shifts about 10% larger than all-electron ΔSCF's in PySCF with bonds to F or Cl, and about 20% with bonds to O."], "lines": [{"line": "N 1s", "atom": "N1", "which": "the defect's own N", "neighbours_in_r²SCAN": "4 Si at 2.02 to 2.03 Å", "against": "the line of N_Si(-1) in the same crystal", "note": "With the hole the lowest empty level lies only 0.07 eV in r²SCAN above the highest filled one, at this k-point, and the far atoms feel only part of the charge that they do of a hole in the perfect crystal (54% in r²SCAN). So some charge may have fallen towards that hole, or another final state may lie close by, and this shift is less sure.", "shift_eV": {"r²SCAN": 2.16, "HSE06": 2.26}, "no_value": {"PBEsol": "With the core hole, a level was partly filled."}, "agreement_between_methods": "The two methods agree on the sign. They span 0.10 eV, or 5% of their mean size.", "parts_in_r²SCAN_eV": {"initial_state": 2.53, "screening": -0.37}, "alignment_and_images_included_in_r²SCAN_eV": 0.42, "reference_sites_in_r²SCAN": [{"neighbours": "3 Si at 1.83 Å"}]}, {"line": "Si 2p", "atom": "Si2", "which": "the Si whose bonds the defect changes most, or one of several such, which is on or near a site of its own, 2.0 Å from the nearest part of the defect", "neighbours_in_r²SCAN": "1 N at 2.02 Å and 3 Si at 2.41 Å", "against": "the line of Si in the perfect crystal", "note": "With the hole the lowest empty level lies only 0.14 eV in r²SCAN and 0.05 eV in PBEsol above the highest filled one, at this k-point. So some charge may have fallen towards that hole, or another final state may lie close by, and this shift is less sure.", "shift_eV": {"r²SCAN": 1.45, "HSE06": 1.52, "PBEsol": 1.31}, "agreement_between_methods": "The three methods agree on the sign. They span 0.21 eV, or 15% of their mean size.", "parts_in_r²SCAN_eV": {"initial_state": 1.48, "screening": -0.03}, "alignment_and_images_included_in_r²SCAN_eV": 0.18, "reference_sites_in_r²SCAN": [{"neighbours": "4 Si at 2.36 Å"}]}], "structure_in_r²SCAN": {"shape": "One N lies on a 4-fold site of Si, with 4 Si at 2.02 to 2.03 Å.", "largest_force_eV_per_Å": 0.03, "triplet_above_the_closed_shell_at_this_structure_and_k_point_eV": 0.66, "nearest_and_most_shifted_atoms": {"columns": "atom, x, y and z (Å from the defect's middle), and initial-state shift (eV; N 1s and Si 2p) from its own site in the perfect crystal, or for one of the defect's own atoms from its reference", "rows": ["N1 0.000 0.000 0.000 +2.53", "Si2 1.169 -1.169 -1.169 +1.48", "Si3 1.169 1.169 1.169 +1.48", "Si4 -1.170 1.170 -1.170 +1.48", "Si5 -1.171 -1.171 1.171 +1.45", "Si6 -0.028 2.646 2.647 +0.38", "Si7 2.646 -0.028 2.647 +0.38", "Si8 2.646 -2.647 0.028 +0.38", "Si9 -0.028 -2.647 -2.646 +0.38", "Si10 -2.647 0.026 2.647 +0.38", "Si11 -2.647 -2.647 -0.026 +0.38", "Si12 -2.648 -0.028 -2.647 +0.38", "Si13 -2.648 2.647 0.027 +0.38", "Si14 0.026 -2.647 2.647 +0.38", "Si15 2.648 2.648 -0.027 +0.38", "Si16 2.648 0.027 -2.648 +0.38"]}, "references": {"N_Si(-1)": "One N lies 0.76 Å from a 4-fold site of Si, with 3 Si at 1.83 Å."}, "primitive_cell_Å": ["0.0000 2.7221 -2.7221", "-2.7221 -2.7221 0.0000", "0.0000 2.7221 2.7221"], "supercell_matrix": [[-3, -6, -3], [-3, 0, 3], [-3, 0, -3]], "nearest_image_Å": 16.3}, "run_times": ["r²SCAN relaxation in VASP, with core levels and a triplet's single point, 2 runs (216 atoms): 1,553 to 1,787 s each on 16 vCPUs (AMD EPYC).", "r²SCAN relaxation of the perfect cell in VASP, with core levels and Bader charges (216 atoms): 645 s on 16 vCPUs (AMD EPYC).", "r²SCAN single point in VASP, and its Bader charges in critic2 (216 atoms): 600 s on 16 vCPUs (AMD EPYC).", "r²SCAN single points without a core hole and with each, in VASP, from a semilocal warm-up, 3 runs (216 atoms): 972 to 1,813 s each on 16 vCPUs (AMD EPYC).", "HSE06 single point without a core hole, in VASP, from a semilocal warm-up, 3 runs (216 atoms): 1,047 to 1,710 s each on 16 vCPUs (AMD EPYC).", "HSE06 single point with a core hole, in VASP, from a semilocal warm-up, 4 runs (216 atoms): 1,331 to 1,598 s each on 16 vCPUs (AMD EPYC, Intel Xeon).", "PBEsol single points without a core hole and with each, in VASP, from a semilocal warm-up, 3 runs (216 atoms): 415 to 1,008 s each on 16 vCPUs (AMD EPYC).", "PBEsol single point without a core hole, in VASP, from a semilocal warm-up (216 atoms): 205 s on 16 vCPUs (AMD EPYC)."]}